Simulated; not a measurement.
{"formula": "LaCu5", "space_group": "F-43m", "property": "orbital make-up of the electronic states", "method": {"name": "r²SCAN, with Löwdin's projections of the states", "program": "our DFT code", "known_error": "In our tests on 61 crystals, our DFT code and VASP agreed within 0.05 eV on a centre and 1 point on a share nine times in ten, but another choice of orbitals often changes a share by 10 to 60% of itself, and typically moves a centre by 0.1 eV, or by 0.3 for an early metal's d and 0.7 for a metal's p."}, "notes": ["Our DFT code projects the states on free atoms' orbitals, made orthogonal by Löwdin's method, and our own script averages over energy, so counts and shares are approximate.", "A shell's centre is the mean energy of the middle 80% of its filled states, over all its element's atoms, and its marks are the means around their 10% and 90% points. Its count includes its share of the bonds, so a formally empty shell has one too.", "Energies are from the Fermi level, and states are counted down to −12 eV, or −17 for La 5d. A shell may have gaps between its marks, so its centre is a mean and needn't be a level. Weight in a distant band can pull a mark far out, and the centre too.", "Densities of states are of both spins, and are converged to about 5%, except beside narrow peaks and in dips. Those at the Fermi level are averaged over about 0.1 eV, so beside a steep edge they take in its tail.", "The d shell of La is wide enough to take in part of the neighbours' states, so its weight in the filled states and at the Fermi level can be too high.", "The f shell of La is empty in the free atom, so its count is mixed in from other states, and its weight in the filled states and at the Fermi level depends much on the projection."], "caution": "Some of these results are doubtful; see the notes after them.", "values": {"filled_shells": {"La 5d": {"electrons_per_atom": 2.9, "centre_eV": -2.72, "lower_mark_eV": -5.2, "upper_mark_eV": -0.2}, "La 4f": {"electrons_per_atom": 0.2, "centre_eV": -2.33, "lower_mark_eV": -4.1, "upper_mark_eV": -0.2}, "Cu 3d": {"electrons_per_atom": 9.7, "centre_eV": -3.02, "lower_mark_eV": -4.2, "upper_mark_eV": -2.1}}, "states_at_the_fermi_level_per_eV_per_atom": 0.4, "mean_states_per_eV_per_atom_in_ranges_from_the_fermi_level": {"−1.5 to 0 eV": 0.33, "−0.3 to 0 eV": 0.66, "0 to 0.3 eV": 0.31, "0 to 1.5 eV": 0.27}, "shares_at_the_fermi_level_percent": {"La 5d": 30, "Cu 3d": 21, "La 4f": 4, "the rest": 45}, "states_at_the_fermi_level_per_eV_per_atom_of_its_element": {"La 5d": 0.72, "La 4f": 0.085, "Cu 3d": 0.1}}, "structure": {"cell": {"a": 7.142}, "sites": [["La", "4a", 0, 0, 0], ["Cu", "4c", 0.25, 0.25, 0.25], ["Cu", "16e", 0.6225, 0.6225, 0.6225]], "relaxed_in": "r²SCAN", "starting_structure": "a calculated one from the Alexandria database"}, "ground_state": {"method": "r²SCAN", "program": "our DFT code", "energy_above_hull_meV_per_atom": 50, "magnetic_order": "none"}, "notes_on_the_results": {"notes": ["Within 1.5 eV of the Fermi level the density of states, per eV and atom and averaged over about 0.1 eV, is highest (0.70) at −0.15 eV. It stays above half of that from −0.42 to +0.03 eV. Within 1.5 eV of the Fermi level it is lowest (0.076) at +1.00 eV.", "The rest of the states lies in shells that aren't named, such as most elements' outer s, or in no orbital, as between the atoms. At the Fermi level it is so large that the named shells are a poor description. Most metals' empty p shells aren't projected on, so their neighbours' counts and shares take in part of that weight.", "The remaining notes are on the crystal's structure and ground state.", "The crystal lies 50 meV per atom above another structure of this formula, one from the Materials Project in space group P6/mmm."]}, "run_times": {"this_property": ["Our DFT code, r²SCAN single point with density of states (6 atoms, 9×9×9 k-mesh, 16×16×16 k-mesh for the density of states): 30 s on 4 vCPUs (AMD EPYC)."]}}